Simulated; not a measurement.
{"formula": "Rb4Br3F", "space_group": "P2/c", "property": "band gap", "method": {"name": "HSE06, without phonons or spin–orbit coupling, but for the values that name the coupling", "program": "dft"}, "notes": ["The change that spin–orbit coupling makes to the gap is from HSE06 made self-consistent with it."], "values": {"band_gap_eV": 5.37, "gap_type": "direct", "valence_top_at": "Γ", "conduction_bottom_at": "Γ", "least_direct_gap_eV": 5.37, "band_gap_with_spin_orbit_eV": 5.23, "least_direct_gap_with_spin_orbit_eV": 5.23}, "structure": {"cell": {"a": 8.089, "b": 9.334, "c": 7.951, "beta": 109.77}, "sites": [["Rb", "4g", 0.2655, 0.1481, 0.023], ["Rb", "4g", 0.2911, 0.3937, 0.4912], ["Br", "2e", 0, 0.1259, 0.25], ["Br", "2e", 0, 0.6207, 0.25], ["Br", "2f", 0.5, 0.8734, 0.25], ["F", "2f", 0.5, 0.3899, 0.25]], "relaxed_in": "r²SCAN+rVV10", "starting_structure": "a calculated one from the Alexandria database"}, "ground_state": {"method": "r²SCAN+rVV10", "program": "dft", "energy_above_hull_meV_per_atom": 60, "band_gap_eV": 4.66, "magnetic_order": "none"}, "notes_on_the_results": {"on_the_method": {"known_error": "In our tests on ten ionic halides to which it gave 4 to 6 eV, HSE06 was 1.1 to 2.6 eV narrower than the measured band gap."}}, "run_times": {"this_property": ["HSE06 single point with band energies (16 atoms, 8 k-points, bands at 4 k-points): 20 s on 16 vCPUs (Intel Xeon).", "r²SCAN+SOC single point with band energies (16 atoms, 16 k-points, with a search for the band edges over many further k-points): 25 s on 16 vCPUs (Intel Xeon).", "HSE06+SOC single point (16 atoms, 8 k-points): 88 s on 16 vCPUs (Intel Xeon).", "r²SCAN single point (16 atoms, 16 k-points): 16 s on 4 vCPUs (Intel Xeon).", "r²SCAN single point (16 atoms, 72 k-points): 10 s on 16 vCPUs (Intel Xeon).", "r²SCAN single point with band energies (16 atoms, 16 k-points, bands at 70 k-points): 15 s on 16 vCPUs (Intel Xeon).", "r²SCAN single point with band energies (16 atoms, 16 k-points, bands at 5 k-points): 16 s on 4 vCPUs (Intel Xeon).", "Together these used 44 vCPU-minutes."]}}